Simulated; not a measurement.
{"formula": "C9H4N3OSTl", "space_group": "P2_1/c", "property": "refractive index and optical absorption", "method": {"name": "r²SCAN+rVV10 by independent particles, moved to HSE06's gap, without excitons, local fields, phonons or spin–orbit coupling", "program": "dft", "known_error": "In our tests on 54 crystals with direct gaps over 1.2 eV, it missed the refractive index measured below the gap by 3% on average, while Abbe numbers were about a quarter too high, and absorption near the edge was often only half the measured."}, "notes": ["Local fields would lower the index and the absorption most for light polarised perpendicular to its chains. If p, d or f levels of Tl form a band edge, spin–orbit coupling mixes them, which can brighten a weak or forbidden transition, though not one that parity forbids, and can shrink the spread between polarisations.", "The onsets share the error of HSE06's gap. In our tests on 150 semiconductors to which it gave 1 to 4 eV, HSE06 missed the measured gap by 0.3 eV on average, and was up to about 1 eV too narrow in ionic ones.", "Coordinates of k are in the reciprocal axes of the conventional cell.", "The remaining notes are on the crystal's structure and ground state.", "The gap in r²SCAN+rVV10 is typically 20 to 30% too narrow, by our tests."], "structure": {"cell": {"a": 14.817, "b": 4.201, "c": 15.276, "beta": 88.3}, "sites": [["Tl", "4e", 0.0962, 0.1925, 0.0961], ["C", "4e", 0.0891, 0.0544, 0.3288], ["C", "4e", 0.1546, 0.6732, 0.8518], ["C", "4e", 0.2224, 0.7155, 0.2899], ["C", "4e", 0.2932, 0.61, 0.164], ["C", "4e", 0.3105, 0.6033, 0.0736], ["C", "4e", 0.3505, 0.0586, 0.7199], ["C", "4e", 0.384, 0.0686, 0.5412], ["C", "4e", 0.4243, 0.2307, 0.6873], ["C", "4e", 0.4406, 0.233, 0.5974], ["O", "4e", 0.083, 0.7275, 0.9817], ["N", "4e", 0.0325, 0.2408, 0.3196], ["N", "4e", 0.1498, 0.6926, 0.4302], ["N", "4e", 0.2219, 0.736, 0.7057], ["H", "4e", 0.2673, 0.7336, 0.03], ["H", "4e", 0.3979, 0.0754, 0.4712], ["H", "4e", 0.4671, 0.1376, 0.2308], ["H", "4e", 0.4974, 0.1327, 0.0706], ["S", "4e", 0.3118, 0.0176, 0.8275]], "relaxed_in": "r²SCAN+rVV10", "starting_structure": "a measured one from the Crystallography Open Database"}, "values": {"refractive_index_at_long_wavelengths": 2.0, "electronic_permittivity": 3.99, "refractive_index_at_589_nm": 2.1, "refractive_index_at_589_nm_by_polarisation": {"along b": 1.86, "at 26° from a": 1.95, "at 28° from c": 2.45}, "birefringence_at_long_wavelengths": 0.462, "birefringence_at_589_nm": 0.598, "abbe_number": 11, "onset_of_direct_absorption_at_1_per_μm_eV": 3.17, "onset_above_band_gap_eV": 0.29, "onset_of_direct_absorption_at_10_per_μm_eV": 3.52, "direct_absorption_at_589_nm_per_μm": 0, "efficiency_of_an_ideal_solar_cell_0.5_μm_thick_by_direct_absorption_percent": 2.4}, "ground_state": {"method": "r²SCAN+rVV10", "program": "dft", "energy_above_hull_meV_per_atom": 364, "magnetic_order": "none"}, "notes_on_the_results": {"notes": ["Every transition is moved up by 1.06 eV, which makes the least direct gap 3.13 eV, as in HSE06. The band gap in HSE06 is 2.88 eV, and without phonons nothing is absorbed between the two.", "The transition across r²SCAN+rVV10's least direct gap, at the zone-boundary point k = (0.5, 0, 0), is weak: its Kane energy 2|p|²/m is 0.01 eV, as a mean over polarisations. The first transition at that point whose mean Kane energy is 1 eV or more lies 0.65 eV higher.", "Some polarisation reaches 1 per μm at 3.16 eV, and at 3.60 eV all of them do, a spread of 0.44 eV. The first polarisation lies at 37° from c and the last at 28° from a, 83° apart. In between, the strongest absorption falls back to 1.4 per μm, at 3.32 eV.", "Up to 10 eV, the mean ε₂, smoothed by 0.1 eV, has 5 peaks, of which the lowest in energy and the most prominent are 6.1 at 3.8 eV, 3.7 at 5.0 eV, 3.5 at 7.5 eV and 3.4 at 8.9 eV.", "Sunlight (AM1.5G) offers 2.5 mA/cm² above the band gap of 2.88 eV, of which a film 500 nm thick on a mirror, with no reflection at its front, absorbs 1.0 by direct transitions. With only the radiative loss of a perfect absorber with that gap, a film's efficiency would be 2.4%."]}, "run_times": {"this_property": ["HSE06 single point with band energies (76 atoms, 6 k-points, bands at 8 k-points): 48 s on 32 vCPUs (AMD EPYC).", "r²SCAN+rVV10 single point with independent-particle optics (76 atoms, 24 k-points, 12-point k-mesh for the optics, 370 bands, k·p interpolation between the k-points): 74 s on 16 vCPUs (AMD EPYC).", "r²SCAN+rVV10 single point with independent-particle optics (76 atoms, 24 k-points, 1 k-point for the optics, 104 empty bands): 44 s on 16 vCPUs (AMD EPYC).", "Together these used 57 vCPU-minutes."]}}